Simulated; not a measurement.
{"formula": "K2CaV2O7", "space_group": "P-1", "property": "Seebeck coefficient against doping and temperature", "of": {"carriers": "electrons"}, "method": {"name": "Boltzmann equation at a constant relaxation time, on HSE06's bands with spin–orbit coupling, as our own script fitted them to its levels and r²SCAN's", "program": "The DFT code and BoltzTraP2 26.3.1", "known_error": "In our only tests with gaps over 1 eV in r²SCAN, on three oxides and TiCoSb, whose gaps reach 2.2 eV, it fell short of all 14 measured coefficients, typically by a third. Our checks add no k-points between the lines that a note describes, so a value can occasionally be off by several times what they show, above all where many bands cross near an edge, as in a supercell."}, "notes": ["Each mass is that of one parabolic band with as many electrons and the same conductivity or Seebeck coefficient.", "The values without an axis are for grains of all orientations side by side. In so low a symmetry the axes are the conductivity's principal ones, which are found anew at each doping and temperature.", "While one sign of carrier conducts, the coefficient depends on how the relaxation time changes with energy, and not on its length. The second set of values has scattering in proportion to the density of states, which in doped crystals missed measurements by more, nearly always falling short, and sometimes had the wrong sign.", "Doping only moves the Fermi level in the static crystal's bands, which is crude at 10²¹ per cm³. Phonon drag and polarons are left out, and whether the crystal can be so doped or so heated isn't calculated.", "The remaining notes are on the crystal's structure and ground state.", "In a chromate or an alkali metal's vanadate, the gap in r²SCAN can be too wide, as four were by 15 to 23% in our tests."], "caution": "Some of these results are doubtful; see the notes after them.", "structure": {"cell": {"a": 5.799, "b": 7.148, "c": 10.433, "alpha": 99.64, "beta": 105.84, "gamma": 106.34}, "sites": [["K", "2i", 0.0775, 0.2225, 0.448], ["K", "2i", 0.3701, 0.109, 0.2112], ["Ca", "2i", 0.2792, 0.2718, 0.858], ["V", "2i", 0.1253, 0.7172, 0.8966], ["V", "2i", 0.2985, 0.7003, 0.3602], ["O", "2i", 0.0248, 0.7535, 0.0309], ["O", "2i", 0.0984, 0.8343, 0.3336], ["O", "2i", 0.1356, 0.442, 0.2535], ["O", "2i", 0.2211, 0.9373, 0.8557], ["O", "2i", 0.3724, 0.6859, 0.5232], ["O", "2i", 0.3732, 0.6266, 0.9287], ["O", "2i", 0.4379, 0.1969, 0.679]], "relaxed_in": "r²SCAN", "starting_structure": "a calculated one from the Materials Cloud three-dimensional crystals database, as copied in the data set Massive Atomic Diversity"}, "values": {"net_doping_per_cm3": [1e+18, 1e+19, 1e+20, 1e+21], "seebeck_coefficient_microvolt_per_K": {"300 K": [-752, -553, -354, -153], "600 K": [-802, -604, -405, -206], "900 K": [-828, -630, -431, -231]}, "seebeck_coefficient_with_scattering_by_density_of_states_microvolt_per_K": {"300 K": [-740, -542, -343, -141], "600 K": [-791, -593, -394, -195], "900 K": [-820, -622, -423, -224]}, "seebeck_coefficient_by_axis_microvolt_per_K": {"best conducting": {"300 K": [-749, -550, -351, -149], "600 K": [-801, -602, -404, -205], "900 K": [-828, -630, -431, -232]}, "second": {"300 K": [-754, -555, -356, -156], "600 K": [-799, -600, -402, -200], "900 K": [-820, -622, -423, -222]}, "third": {"300 K": [-761, -562, -364, -166], "600 K": [-823, -624, -426, -229], "900 K": [-852, -654, -455, -256]}}, "conductivity_over_relaxation_time_1e18_per_ohm_m_s": {"300 K": [0.0018, 0.018, 0.17, 1.5], "600 K": [0.00097, 0.0097, 0.096, 0.87], "900 K": [0.00065, 0.0065, 0.065, 0.6]}, "conductivity_over_relaxation_time_by_axis_1e18_per_ohm_m_s": {"best conducting": {"300 K": [0.0028, 0.028, 0.28, 2.4], "600 K": [0.0015, 0.015, 0.15, 1.4], "900 K": [0.001, 0.01, 0.1, 0.94]}, "second": {"300 K": [0.002, 0.02, 0.2, 1.7], "600 K": [0.0011, 0.011, 0.11, 0.99], "900 K": [0.00072, 0.0072, 0.072, 0.66]}, "third": {"300 K": [0.00048, 0.0048, 0.047, 0.41], "600 K": [0.0003, 0.003, 0.029, 0.27], "900 K": [0.00022, 0.0022, 0.022, 0.21]}}, "fermi_level_above_the_conduction_band_bottom_eV": {"300 K": [-0.19, -0.13, -0.07, 0.0], "600 K": [-0.42, -0.3, -0.18, -0.05], "900 K": [-0.66, -0.48, -0.3, -0.12]}, "conductivity_mass_in_electron_masses": {"300 K": [16, 16, 16, 19], "600 K": [29, 29, 29, 32], "900 K": [43, 43, 44, 47]}, "seebeck_mass_in_electron_masses": {"300 K": [7.4, 7.4, 7.3, 6.3], "600 K": [5.5, 5.5, 5.4, 5.1], "900 K": [4.4, 4.4, 4.4, 4.2]}, "highest_power_factor_over_relaxation_time_1e10_W_per_m_K2_s": {"300 K": 3.8, "600 K": 3.7, "900 K": 3.2}, "doping_at_that_power_factor_per_cm3": {"300 K": 6e+20, "600 K": 1e+21, "900 K": 1e+21}, "seebeck_coefficient_at_that_power_factor_microvolt_per_K": {"300 K": -197, "600 K": -206, "900 K": -231}, "gap_of_these_bands_eV": 5.04}, "ground_state": {"method": "r²SCAN", "program": "dft", "energy_above_hull_meV_per_atom": 0, "magnetic_order": "none"}, "notes_on_the_results": {"notes": ["The electrons are so heavy that they may hop rather than move in bands, which the calculation assumes.", "The bands are r²SCAN's, corrected by a fit to HSE06's own levels at 37 k-points. Near the edges the fit misses a point that is left out of it by about 3 meV, on average.", "The bands have a gap of 5.04 eV, against a gap of 3.80 eV in r²SCAN with spin–orbit coupling.", "Within 0.3 eV of their bottom, the conduction bands have minima at the zone-boundary point k = (0.5, 0, 0) (one valley), at the zone-boundary point k = (0, 0.5, 0) (one valley, 0.07 eV higher), at a point near k = (0.21, 0, −0.25) (one valley, 0.13 eV higher) and at the zone-boundary point k = (0, 0, 0.5) (one valley, 0.20 eV higher). Here k is in the reciprocal axes of the conventional cell. Valleys with a barrier of under 15 meV between them count as one. Where two bands cross, the interpolation can make the crossing look like a valley.", "The sums count the calculated bands' states within 1.2 eV of the band edges, with BoltzTraP2's limit on the Fermi function's argument (fd._FD_XMAX) set to 60. For the second set, our script finds the mean squared velocity at each energy in bins of 0.005 meV, on up to eight randomly shifted k-meshes.", "BoltzTraP2 interpolated the bands from 242 k-points that symmetry leaves distinct, and misses further points near the edges by about 1 meV. The crystal's lattice planes lie up to 9.7 Å apart, so each k-point near a band edge was put on a line of 12 across the zone, at right angles to those planes. As a check, the sums were repeated with lines of half as many, and with a Fourier series that is smoother from one line to the next, each time with other random shifts. That changes the given tables of Seebeck coefficients and conductivities by 3% or less, with a coefficient's size taken as at least 86 μV/K and at most 500.", "The highest power factor is sought among the dopings of 10¹⁷ to 10²¹ per cm³ that give the coefficient the carriers' own sign, and leave the Fermi level within 0.5 eV of the gap. At 600 and 900 K it is still rising at one of those limits."]}, "run_times": {"this_property": ["r²SCAN+SOC single point with band energies, 4 runs (24 atoms, 24 k-points): from 15 s (bands at 7 k-points) to 44 s (bands at 61 k-points) on 16 vCPUs (AMD EPYC), summing to 1.9 min.", "Gaussian-process model of a hybrid's correction to the bands, 3 runs: 1 to 2 s each on 4 vCPUs (AMD EPYC), summing to 5 s.", "HSE06+SOC single point with band energies, 4 runs (24 atoms, 12 k-points, light settings): from 53 s to 2.0 min (both of those: bands at 6 k-points) on 32 vCPUs, summing to 5.7 min.", "r²SCAN+SOC single point with band energies, 3 runs (24 atoms, 24 k-points): from 65 s (bands at 62 k-points) to 3.7 min (bands at 63 k-points) on 16 vCPUs (Intel Xeon), summing to 7.1 min.", "BoltzTraP2, band interpolation and Boltzmann transport, 3 runs (24 atoms, 23 bands): from 18 s (122 irreducible k-points) to 25 s (242 irreducible k-points) on 4 vCPUs (AMD EPYC), summing to 67 s.", "BoltzTraP2, band interpolation and search for valleys (24 atoms, 23 bands, 61 irreducible k-points): 3 s on 4 vCPUs (AMD EPYC).", "Together these used 5.5 vCPU-hours."]}}